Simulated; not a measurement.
{"formula": "SrCaAg2Bi2", "space_group": "P-3m1", "property": "optical response and colour of a metal", "method": {"name": "r²SCAN+rVV10", "program": "dft", "known_error": "In our tests on 21 metals, its reflectance near 633 nm missed the measured one by 4 percentage points in the median, but by 19 to 28 in copper, TiN and AuAl₂, and in an earlier test by 38 in VN."}, "notes": ["The spectrum is that of independent particles, without local fields or spin–orbit coupling. The free electrons' damping isn't calculated, but taken as 0.1 eV. The transitions between bands are smeared by 0.1 eV, and their lifetimes, which would smooth peaks and dips, are left out.", "A reflectance is a flat surface's at normal incidence, and the colour is that of its mirror reflection in daylight. They and ε are means over polarisations. The film is free-standing and has that mean ε, and the sunlight is AM1.5G. The sphere is far smaller than the wavelength, and a value for a range is a mean over photon energy.", "r²SCAN+rVV10 puts the filled d bands of Ag too high, so any transitions from them begin too low, in a true metal by some tenths of an eV."], "caution": "Some of these results are doubtful; see the notes after them.", "structure": {"cell": {"a": 4.848, "c": 8.229}, "sites": [["Sr", "1a", 0, 0, 0], ["Ca", "1b", 0, 0, 0.5], ["Ag", "2d", "1/3", "2/3", 0.2961], ["Bi", "2d", "1/3", "2/3", 0.7469]], "relaxed_in": "r²SCAN+rVV10", "starting_structure": "a calculated one from the Alexandria database"}, "values": {"unscreened_plasma_energy_of_free_electrons_eV": null, "polarisation_of_plasmon_and_onset": "none, as they are those of the mean ε", "lowest_plasmon_eV": null, "interband_onset_eV": null, "reflectance_percent": {"450 nm": 58, "550 nm": 57, "633 nm": 50, "650 nm": 49}, "permittivity_at_633_nm": {"ε1": 25, "ε2": 17}, "interband_ε2": {"0.5 eV": 5.5, "0.75 eV": 5.4, "1 eV": 6.2, "1.25 eV": 6.9, "1.5 eV": 7.2, "2 eV": 19, "3 eV": 14, "5 eV": 5.8}, "colour_CIELAB": {"L*": 79, "a*": -4, "b*": -2, "C*": 4}, "sunlight_absorbed_by_an_opaque_piece_percent": 53, "daylight_through_a_10_nm_film_percent": 14, "width_of_hyperbolic_range_eV": 0.0, "absorption_of_a_small_sphere_in_water_um2_per_um3": {"400 to 700 nm": 11, "700 to 1350 nm": 1.8}, "mean_interband_ε2_from_800_to_2500_nm": 6.2}, "ground_state": {"method": "r²SCAN+rVV10", "program": "dft", "energy_above_hull_meV_per_atom": 15, "magnetic_order": "none"}, "notes_on_the_results": {"notes": ["In this method it is a semimetal, whose few free carriers depend on how the Fermi level is smeared. Their plasma energy comes out about 0.6 eV (0.7 across c and 0.3 along c), which is too rough to count as a value, and the plasmon gets none either.", "Up to 8 eV, the mean ε₂ of the transitions between bands has a local peak of 31 at 2.3 eV. It is already over 1 at 0.3 eV, the lowest energy that is looked at, so no onset is given.", "At 633 nm, depending on the polarisation, it reflects 47% across c and 54% along c, a contrast of 7 points.", "The absorption of a small sphere of it in water has no strong, clear peak between 0.5 and 5 eV, but rises to 72 μm² per μm³ by 5 eV. The sphere's plasmon needs ε₁ near −3.5 and a small ε₂.", "From 4.52 eV to 5.71 eV, ε₁ is negative for one polarisation and positive for another, and that is the widest of several such stretches. But to count as hyperbolic it has to be larger in size than ε₂ in both, and no such range is 0.05 eV wide. Within that stretch it comes nearest at 5.04 eV, where ε is −3.4 + 6.3i across c and 1.6 + 4.6i along c.", "The remaining notes are on the crystal's structure and ground state.", "The ground state's bands, in r²SCAN+rVV10, touch or overlap only slightly, and that functional can close a real gap.", "Spin–orbit coupling takes the ground state's density of states at the Fermi level from 0.02 to 0.05 per eV per atom."]}, "run_times": {"this_property": ["r²SCAN+rVV10 single point with independent-particle optics (6 atoms, 450 k-points, 101 bands, k·p interpolation between the k-points): 46 s on 4 vCPUs (AMD EPYC)."]}}